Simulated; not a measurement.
{"formula": "V12FeCo3", "space_group": "Pmmm", "property": "relaxed structure and formation energy", "method": {"name": "r²SCAN", "program": "dft", "known_error": "On magnetic metals in our tests, it missed measured formation enthalpies by 0.08 eV per atom and volumes by 2% on average. Its competing phases and elements may have used any of our builds. Put on one zero, their energies agreed within 0.13 meV per atom in nine of ten, but about one magnetic run in fifty ended in another state."}, "notes": ["A learned potential took the relaxation's first steps, and DFT finished it. No distortion of lower symmetry was looked for, except any that an order of spins or orbitals brings, so the crystal may be unstable against one.", "The hull is built from a list of measured and predicted phases of these elements, in the same method. Most of those were relaxed by a learned potential and then loosely by DFT, which in a few left the potential's cell as it was.", "In our tests the cohesive energies of 22 transition metals missed by 0.4 eV per atom on average, and a compound carries its elements' errors in proportion.", "The states at the Fermi level are averaged over about 0.1 eV.", "A label such as V1 counts that element's sites, in the structure's order.", "The formation energy is relative to bcc V, ferromagnetic bcc Fe and ferromagnetic fcc Co (lower in r²SCAN than its usual form).", "Our list of phases has no other structure of this formula, so none was compared.", "r²SCAN puts the magnetic metals Cr, Fe and Co too low in energy beside many of their compounds, so one that has been made can seem unstable, most of all where that element is among its competing phases. In our tests, the formation energies of CoSb, Co₂P, Zr₂Co, HfCo₂, FeGe, FeSi and Cr₃Si lay about 0.1 to 0.2 eV per atom above measured ones, but those of Pt's alloys with Cr or Fe (CrPt₃, FePt, FePt₃ and Fe₃Pt) lay about as far below.", "r²SCAN can give a metal moments that are too large, or that the real one lacks, and can choose the wrong order."], "values": {"formation_energy_eV_per_atom": -0.141, "energy_above_hull_meV_per_atom": 0, "cohesive_energy_eV_per_atom": 4.82, "band_gap_eV": 0.0, "states_at_fermi_level_per_eV_per_atom": 0.52, "unenhanced_sommerfeld_coefficient_mJ_per_K2_per_mol_of_atoms": 1.23, "density_g_per_cm3": 7.11, "volume_Å3_per_atom": 12.31, "magnetic_order": "antiferromagnetic", "kind_of_order_is_decided_in_this_method": true, "net_moment_μB_per_formula_unit": 0.0, "dimensions_of_bonding": 3, "is_polar": false, "nearest_neighbours_Å": {"V–V": 2.3, "V–Co": 2.57, "V–Fe": 2.58}, "neighbours": {"V1 and V3": "10 V (2 at 2.30 to 2.32 and 8 at 2.82 to 2.83 Å), 2 Fe at 2.58 Å and 2 Co at 2.58 to 2.59 Å", "V2 and V4": "10 V (2 at 2.30 to 2.31 and 8 at 2.83 Å) and 4 Co at 2.57 to 2.58 Å", "V5": "10 V (2 at 2.31, 4 at 2.82 and 4 at 2.83 Å), 1 Fe at 2.58 Å and 3 Co (2 at 2.58 and 1 at 2.59 Å)", "Fe": "12 V at 2.58 Å [icosahedron]", "Co1 and Co2": "12 V at 2.57 to 2.59 Å [icosahedron]"}, "shortest_distances_of_other_pairs_Å": {"Co–Co": 3.99}, "lowest_mixture_of_other_formulas": [{"formula": "V3Co", "space_group": "Pm-3n", "share_of_atoms": 0.75, "formation_energy_eV_per_atom": -0.16, "structure_is_from": "the Materials Project"}, {"formula": "V3Fe", "space_group": "P4/mmm", "share_of_atoms": 0.25, "formation_energy_eV_per_atom": -0.085, "structure_is_by_analogy": true}], "energy_above_that_mixture_meV_per_atom": 0}, "structure": {"cell": {"a": 4.618, "b": 4.619, "c": 9.235}, "sites": [["V", "2i", 0.2506, 0, 0], ["V", "2j", 0.2501, 0, 0.5], ["V", "2r", 0, 0.5, 0.1254], ["V", "2r", 0, 0.5, 0.3756], ["V", "4v", 0.5, 0.2504, 0.2494], ["Fe", "1f", 0.5, 0.5, 0], ["Co", "1h", 0.5, 0.5, 0.5], ["Co", "2q", 0, 0, 0.2509]], "relaxed_in": "r²SCAN", "before_relaxation": {"source": "a guess, made by putting other elements into another crystal's structure, and relaxing or resizing it with learned potentials", "space_group": "Pmmm", "cell": {"a": 4.62, "b": 4.621, "c": 9.245}, "sites": [["V", "2i", 0.2511, 0, 0], ["V", "2j", 0.2498, 0, 0.5], ["V", "2r", 0, 0.5, 0.1253], ["V", "2r", 0, 0.5, 0.3756], ["V", "4v", 0.5, 0.2506, 0.2494], ["Fe", "1f", 0.5, 0.5, 0], ["Co", "1h", 0.5, 0.5, 0.5], ["Co", "2q", 0, 0, 0.2497]]}}, "notes_on_the_results": {"notes": ["The relaxed crystal is itself among the listed phases, one built by analogy with a form of V₁₂FeGa₃."]}, "run_times": {"relaxation_and_ground_state": ["The learned potential PET-OMat, first guess at the structure, which DFT may not use (16 atoms): 7 s on 4 vCPUs (Intel Xeon).", "r²SCAN single point, 2 runs (16 atoms): 16 s (216 k-points, light settings) and 24 s (48 k-points, spin-polarised) on 4 vCPUs (AMD EPYC).", "r²SCAN single point, 26 runs: from 12 s (16 atoms, 216 k-points, spin-polarised, light settings) to 94 s (32 atoms, 256 k-points, spin-polarised) on 16 vCPUs, summing to 13 min.", "r²SCAN relaxation, 3 runs (16 atoms, 180 k-points, spin-polarised): from 24 s (5 steps) to 65 s (8 steps) on 16 vCPUs, summing to 2.2 min.", "r²SCAN single point (16 atoms, 196 k-points, spin-polarised, light settings): 69 s on 16 vCPUs (AMD EPYC).", "r²SCAN single point with band energies (32 atoms, 256 k-points, bands at 109 k-points, spin-polarised): 2.8 min on 16 vCPUs (Intel Xeon).", "Together these used 5.2 vCPU-hours."]}}